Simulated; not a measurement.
{"formula": "SiBiP", "space_group": "Cc", "property": "plasma frequency and Fermi velocity", "method": {"name": "r²SCAN+rVV10", "program": "The DFT code and BoltzTraP2 26.3.1", "known_error": "In our tests on 28 metals, its plasma frequencies missed the measured ones by 13% in the median and were mostly too high, most of all in the magnets Fe and FeSn, at 1.7 and 2.6 times the measured."}, "notes": ["BoltzTraP2 interpolated the bands from 2806 irreducible k-points. The sums over the Fermi surface are at 300 K, without spin–orbit coupling. The plasma frequency is Drude's, unscreened. All electrons are taken to have one mean free path λ, which isn't calculated. Correlations that make electrons heavier are left out."], "values": {"plasma_frequency_eV": 5.13, "rms_fermi_velocity_1e5_m_per_s": 13.9, "resistivity_times_mean_free_path_1e-16_ohm_m2": 26.0, "lowest_plasma_frequency_eV": 0.37, "highest_plasma_frequency_eV": 6.55, "resistivity_times_mean_free_path_along_best_axis_1e-16_ohm_m2": 16.3, "resistivity_times_mean_free_path_along_worst_axis_1e-16_ohm_m2": null}, "structure": {"cell": {"a": 15.515, "b": 3.457, "c": 6.044, "beta": 113.01}, "sites": [["Si", "4a", 0, 0.2384, 0], ["Bi", "4a", 0.19, 0.1819, 0.1932], ["P", "4a", 0.4277, 0.2396, 0.7597]], "relaxed_in": "r²SCAN+rVV10", "starting_structure": "a calculated one from the Alexandria database"}, "ground_state": {"method": "r²SCAN+rVV10", "program": "dft", "energy_above_hull_meV_per_atom": 41, "magnetic_order": "none"}, "notes_on_the_results": {"notes": ["The plasma frequency is 6.55 eV along c, 6.00 along b and 0.37 normal to the bc plane, with a root mean square of 5.13. On their own k-mesh, these sums have 0.13 states per eV and atom at the Fermi level.", "The resistivity times λ is 16.3 × 10⁻¹⁶ Ω m² along c, 18.7 along b and 5000 normal to the bc plane, with a harmonic mean of 26.0. A product of over 999 isn't given as a value, since it is only rough, and the k-mesh's noise can make it far too low."]}, "run_times": {"this_property": ["r²SCAN+rVV10 single point with band energies, 7 runs (6 atoms, 405 k-points): from 8 s (bands at 320 k-points) to 31 s (bands at 2,806 k-points) on 16 vCPUs, summing to 98 s.", "BoltzTraP2, band interpolation and Boltzmann transport, 4 runs (6 atoms): from 6 s (2 bands, 952 irreducible k-points) to 34 s (3 bands, 2,806 irreducible k-points) on 4 vCPUs (Intel Xeon), summing to 54 s.", "Together these used 30 vCPU-minutes."]}}